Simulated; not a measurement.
{"formula": "YTaO4", "space_group": "P2/c", "property": "point defect", "of": {"defect": "Y on Ta's site"}, "method": {"name": "r²SCAN supercell at one k-point, searched from several starting structures in PBEsol, corrected for its size, and set against HSE06's band edges", "program": "VASP 6.6.1, with our DFT code for the band edges and the permittivity, and pydefect 0.10.1 for the correction", "known_error": "This sort of defect wasn't checked systematically, but donors' levels deeper than 0.1 eV were 0.4 eV from measured ones on average, and anion vacancies' 0.6 eV, and localised holes were up to 0.8 eV too deep; formation energies were 0.5 eV off for Schottky and Frenkel pairs, nearly all in halides, and a like calculation of neutral oxygen vacancies was 0.8 eV off."}, "notes": ["Charges from +2 to −2 were calculated, in a supercell of 72 atoms whose images lie 9.5 Å apart. There, at one mean-value k-point, away from Γ, VASP relaxed 13 defect structures with PBEsol, and then, with r²SCAN, the best at each charge that the defect held. A relaxation stops, often at its first step in the second functional, once it is predicted to gain under 4 meV more in the first or 8 meV in the second, and that gain is counted. One that runs out of steps may have up to 50 meV left. The size correction (after Kumagai and Oba) uses a static permittivity of 13 to 21 by axis.", "The remaining notes are on the crystal's structure and ground state.", "In a wide-gap oxide of Ti, V, Nb, Ta, Mo or W, the gap in r²SCAN is typically 0 to 15% below the measured edge of absorption, by our tests."], "caution": "Some of these results are doubtful; see the notes after them.", "values": {"host_band_gap_eV": 5.67, "stable_charges": [0, -1, -2], "further_charges_may_be_stable": true, "transition_levels": [{"charges": "0/-1", "above_valence_band_eV": null, "below_conduction_band_eV": null}, {"charges": "-1/-2", "above_valence_band_eV": 1.68, "below_conduction_band_eV": 4.0, "kind": "hole localised at the defect"}], "formation_energy_with_fermi_level_at_valence_band_top_eV": {"0": 3.84, "-1": 4.5, "-2": 6.18}, "formation_energy_with_fermi_level_in_mid_gap_eV": 0.5, "growth_for_these_energies": {"favours_the_defect": "most", "chemical_potentials_from_elements_at_0_K_eV": {"Y": -8.1, "Ta": -8.88}, "in_equilibrium_with": ["O₂ gas at 1000 K and 1 bar", "solid Y₃TaO₇ from the Materials Project"]}, "opposite_growth": {"chemical_potentials_from_elements_at_0_K_eV": {"Y": -4.09, "Ta": -0.09}, "in_equilibrium_with": ["solid Ta₄O₅ (structure by analogy)", "solid YTa₇O₁₉ from the Materials Project"], "adds_to_formation_energy_eV": 4.79}, "unpaired_electrons": {"0": 0, "-1": 1, "-2": 0}, "capture_of_a_carrier": {"charge_before": -1, "captures": "electron", "zero_phonon_line_eV": 4.0, "relaxation_energy_eV": 1.12, "mean_phonon_energy_meV": 53, "huang_rhys_factor": 21.1, "classical_barrier_to_nonradiative_capture_eV": 1.86, "emission_peak_if_radiative_eV": 2.88, "emission_width_at_300_K_eV": 0.65}}, "structure": {"cell": {"a": 5.115, "b": 5.459, "c": 5.305, "beta": 96.46}, "sites": [["Y", "2e", 0, 0.234, 0.25], ["Ta", "2f", 0.5, 0.6947, 0.25], ["O", "4g", 0.2512, 0.0841, 0.5994], ["O", "4g", 0.2683, 0.4367, 0.9925]], "relaxed_in": "r²SCAN", "starting_structure": "a measured one from the Crystallography Open Database"}, "ground_state": {"method": "r²SCAN", "program": "our DFT code", "energy_above_hull_meV_per_atom": 0, "magnetic_order": "none"}, "notes_on_the_results": {"notes": ["Aligned by the mean electrostatic potential, HSE06's valence-band top lies 0.73 eV below r²SCAN's, and its conduction-band bottom 0.38 eV above r²SCAN's, whose gap is 4.56 eV with the supercell's settings. These values leave out spin–orbit coupling, which narrows the ground state's gap by 0.03 eV. Unless it is said below, a deep level stays put while those edges move, so its depth changes by that edge's shift.", "The level (0/−1) isn't settled, since if the localised hole comes out too deep, it comes out too near the valence band. The crossing (0/−2) doesn't depend on that, and lies 1.17 eV above the valence-band top. At the level (−1/−2) the hole is localised on a single O (one with 1 Ta and 3 Y neighbours). Its energy is taken from the orbital that it empties, in the distorted cell with that orbital filled, since r²SCAN would spread it out, and moves with the valence-band top from r²SCAN to HSE06.", "At a charge of −2, it has 6 O at 2.09 to 2.39 Å, where Ta had 6 O at 1.87 to 2.21 Å. At a charge of 0, it has 6 O at 2.14 to 2.23 Å, where Ta had 6 O at 1.87 to 2.21 Å, and 2 O atoms have moved 1.1 Å off their sites. At a charge of −1 the defect has the localised hole. 68% of its orbital is on one O, with 8% on another O nearby. The first O's 3 bonds to Y, of 2.10 to 2.16 Å, lengthen by 0.11 Å, and its bond to Ta, of 2.93 Å, lengthens by 0.05 Å.", "At a charge of −1 the defect can capture an electron from the conduction-band bottom, which frees 4.00 eV. The atoms then move, by 2.4 amu^½ Å in mass-weighted distance, and give 1.12 eV to phonons, so the emission peaks at 2.88 eV. Of that relaxation, 0.35 eV is the correction for the cell's size, mostly for the ions' polarisation beyond it. The motion and its forces are only those within the cell. By the forces that set off that motion, the phonons' mean energy is 53 meV, and so the Huang–Rhys factor is 21. That makes the band 0.57 eV wide at half its height in the cold, and 0.65 eV at 300 K. The two states' parabolas cross 1.9 eV up, which is the classical barrier to capture without light. Any error in HSE06's gap passes into these energies. Stiff modes rule the phonons' mean energy, so the Huang–Rhys factor is a lower bound. The electron is taken from its band's edge, though by this method it first traps itself in this crystal, by 0.49 eV, which would lower the zero-phonon line by as much. In our tests in GaN, this method's emission peaks were 0.15 to 0.9 eV too low.", "At a charge of +1, r²SCAN's own state would be stable. It is left out, since this method can't put a further hole's energy on the same footing as the trapped first one's, so the defect may well turn positive.", "These further numbers aren't settled. A state at a charge of +1 isn't counted, since this method can't put a further, loosely held hole on the same footing as the trapped first one. If it is counted, then by r²SCAN's own states, at +2, +1, 0, −1 and −2, without the trapped one, (+1/0) lies 0.77 eV above the valence-band top.", "By this method a hole also traps itself in the perfect crystal, by 0.50 eV, so no more than the rest of its depth binds it to the defect.", "These numbers aren't settled, and are only for information. Counted from the valence-band top, the runs put the level (0/−1) at 0.67 eV.", "O₂ is taken as no richer than at 1000 K and 1 bar, and all else is at 0 K. With the Fermi level less than 2.59 eV below the conduction-band bottom its energy is below zero, so it would form until it had pushed the Fermi level back.", "This Y has no valence electron left to give once the defect's charge is −2, so at 0 the further holes are on the host's atoms, some of which may have formed a new bond. Only the nearest neighbours are listed, so longer bonds may be left out. Where Y has a partly filled d shell, its levels are less sure, since r²SCAN misplaces such a shell. In such a compound of Ta, HSE06's gap may be too wide as well as too narrow, and the levels' depths err with it. The edges' error also passes into the formation energies of charged states, and of those with a shallow or localised carrier."]}, "run_times": {"this_property": ["Our DFT code, r²SCAN single point (12 atoms, 72 k-points): 7 s on 4 vCPUs (AMD EPYC).", "Our DFT code, HSE06 single point with band energies (12 atoms, 40 k-points, bands at 4 k-points): 84 s on 16 vCPUs (Intel Xeon).", "Our DFT code, r²SCAN single point with band energies (12 atoms, 126 k-points, bands at 4 k-points): 8 s on 4 vCPUs (AMD EPYC).", "Our DFT code, r²SCAN DFPT Γ-point phonons, permittivity and Born charges with their ground state (12 atoms, 72 k-points, further k-points of its own for the field's response): 16 s on 16 vCPUs (AMD EPYC).", "pydefect, finite-size charge corrections, 20 runs: 2 to 7 s each on 4 vCPUs, summing to 55 s.", "Its runs, timed or not, include those on the perfect crystal, and any on an element, but not those behind its hull of competing phases."]}}